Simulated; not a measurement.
{"formula": "V2FeNi6", "space_group": "C2/m", "property": "electric field gradients and quadrupole couplings", "method": {"name": "r²SCAN", "program": "our DFT code", "known_error": "In our tests on 74 crystals, none a known magnet or with a U, 83 quadrupole couplings lay typically 10% from the measured ones, but small ones can be far off, and in four salts with nearly degenerate d orbitals Fe's Mössbauer splittings were mostly 1.6 to 3 times too large."}, "notes": ["The gradients are for atoms at rest. Vzz is the tensor's principal value of largest size. A coupling is the size of eQVzz/h, for the isotope's tabulated quadrupole moment Q (Stone, IAEA, INDC(NDS)-0833, 2021). A site's number counts its element's sites in the structure's order.", "The gradients are those of the magnetic state, whose order, uneven filling of the orbitals or slight distortion can give a site a gradient or an asymmetry that the structure's symmetry forbids. Where it makes a site's atoms differ, the largest is given. An NQR line leaves out the hyperfine field of that order, which would split it.", "The remaining notes are on the crystal's structure and ground state.", "r²SCAN puts the magnetic metals Cr, Fe and Co too low in energy beside many of their compounds, so one that has been made can seem unstable, most of all where that element is among its competing phases.", "r²SCAN can give a metal moments that are too large, or that the real one lacks, and can choose the wrong order."], "caution": "Some of these results are doubtful; see the notes after them.", "structure": {"cell": {"a": 10.739, "b": 3.461, "c": 5.653, "beta": 108.75}, "sites": [["V", "4i", 0.4394, 0, 0.6716], ["Fe", "2a", 0, 0, 0], ["Ni", "4i", 0.108, 0, 0.6659], ["Ni", "4i", 0.224, 0, 0.3333], ["Ni", "4i", 0.3324, 0, 0.9967]], "relaxed_in": "r²SCAN", "starting_structure": "a calculated one from the Alexandria database"}, "values": {"sites": {"V": {"Vzz_1e21_V_per_m2": 0.44, "asymmetry": 0.39, "Vzz_axis": "at 49° to its shortest bond (to Ni)", "isotope": "51V", "quadrupole_coupling_size_MHz": 0.549, "highest_NQR_line_MHz": 0.116}, "Fe": {"Vzz_1e21_V_per_m2": 0.96, "asymmetry": 0.67}, "Ni1": {"Vzz_1e21_V_per_m2": 2.05, "asymmetry": 0.91, "isotope": "61Ni", "quadrupole_coupling_size_MHz": 8.03, "highest_NQR_line_MHz": 4.54}, "Ni2": {"Vzz_1e21_V_per_m2": -1.74, "asymmetry": 0.41, "isotope": "61Ni", "quadrupole_coupling_size_MHz": 6.82, "highest_NQR_line_MHz": 3.51}, "Ni3": {"Vzz_1e21_V_per_m2": -0.73, "asymmetry": 0.7, "isotope": "61Ni", "quadrupole_coupling_size_MHz": 2.87, "highest_NQR_line_MHz": 1.55}}}, "ground_state": {"method": "r²SCAN", "program": "our DFT code", "energy_above_hull_meV_per_atom": 94, "magnetic_order": "ferrimagnetic", "kind_of_order_is_decided_in_this_method": false}, "notes_on_the_results": {"notes": ["By Löwdin's projections, V's d orbitals hold 3.99 electrons, and dxy + dx²−y² − (dxz + dyz)/2 − dz² is +0.03, with z along the axis of Vzz. These counts move charge from anions to cations, so they compare only between sites with like neighbours, and to about 0.03 electron. A positive imbalance makes Vzz more positive, but uneven p orbitals, which aren't counted, often outweigh it.", "The gradient at Ni1, Ni2 and Ni3 is less sure than the known error says. In our repeats of gradients over 0.3 × 10²¹ V/m² that passed our other checks, our DFT code's and VASP's sizes differed by over a quarter at 17 of 48 sites of Ni and 12 of 44 of Ir, against 4% of all others.", "At Fe, Ni1, Ni2 and Ni3, a coarser mesh of k-points may change the gradient by up to a quarter, or by 0.04 × 10²¹ V/m² where it is small.", "Where the asymmetry is near 1, Vzz's sign and axis say little.", "The remaining notes are on the crystal's structure and ground state.", "The magnetic order is undecided, since the lowest states are too close to rank with confidence."]}, "run_times": {"this_property": ["Our DFT code, r²SCAN single point with electric field gradients, 2 runs (9 atoms, spin-polarised): 2.8 min (1,944 k-points) and 4.0 min (4,500 k-points) on 16 vCPUs.", "Our DFT code, r²SCAN single point (9 atoms, 1,024 k-points, spin-polarised): 74 s on 16 vCPUs (AMD EPYC).", "Together these used 2.1 vCPU-hours."]}}